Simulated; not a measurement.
{"formula": "NbRuRhGa", "space_group": "F-43m", "property": "relaxed structure and formation energy", "method": {"name": "r²SCAN", "program": "dft", "known_error": "On alloys and other crystals with few anions or none in our tests, it missed measured formation enthalpies by 0.05 eV per atom and volumes by 1.5% on average. Its competing phases and elements may have used any of our builds. Put on one zero, their energies agreed within 0.13 meV per atom in nine of ten, but about one magnetic run in fifty ended in another state."}, "notes": ["A learned potential took the relaxation's first steps, and DFT finished it. No distortion of lower symmetry was looked for, except any that an order of spins or orbitals brings, so the crystal may be unstable against one.", "The hull is built from a list of measured and predicted phases of these elements, in the same method. Most of those were relaxed by a learned potential and then loosely by DFT, which in a few left the potential's cell as it was.", "In our tests the cohesive energies of 22 transition metals missed by 0.4 eV per atom on average, and a compound carries its elements' errors in proportion.", "The states at the Fermi level are averaged over about 0.1 eV.", "The formation energy is relative to bcc Nb, hcp Ru, fcc Rh and α-Ga.", "Our list of phases has no other structure of this formula, so none was compared.", "The calculation leaves out spin–orbit coupling, which is strong on Rh, and can change or remove the moments, and with them the order and any gap."], "caution": "Some of these results are doubtful; see the notes after them.", "values": {"formation_energy_eV_per_atom": -0.536, "energy_above_hull_meV_per_atom": 102, "cohesive_energy_eV_per_atom": 5.79, "band_gap_eV": 0.0, "states_at_fermi_level_per_eV_per_atom": 0.63, "unenhanced_sommerfeld_coefficient_mJ_per_K2_per_mol_of_atoms": 1.48, "density_g_per_cm3": 10.29, "volume_Å3_per_atom": 14.79, "magnetic_order": "ferromagnetic", "kind_of_order_is_decided_in_this_method": false, "net_moment_μB_per_formula_unit": 0.89, "dimensions_of_bonding": 3, "is_polar": false, "nearest_neighbours_Å": {"Nb–Rh": 2.68, "Nb–Ru": 2.68, "Ru–Ga": 2.68}, "neighbours": {"Nb": "4 Ru at 2.68 Å, 4 Rh at 2.68 Å and 6 Ga at 3.09 Å", "Ru": "4 Nb at 2.68 Å, 4 Ga at 2.68 Å and 6 Rh at 3.09 Å", "Rh": "4 Nb at 2.68 Å, 4 Ga at 2.68 Å and 6 Ru at 3.09 Å", "Ga": "4 Ru at 2.68 Å, 4 Rh at 2.68 Å and 6 Nb at 3.09 Å"}, "lowest_mixture_of_other_formulas": [{"formula": "Rh2NbGa", "space_group": "I4/mmm", "share_of_atoms": 0.5, "formation_energy_eV_per_atom": -0.687, "structure_is_from": "Alexandria"}, {"formula": "Ru2NbGa", "space_group": "Fm-3m", "share_of_atoms": 0.5, "formation_energy_eV_per_atom": -0.587, "structure_is_from": "the Materials Project"}], "energy_above_that_mixture_meV_per_atom": 102}, "structure": {"cell": {"a": 6.186}, "sites": [["Nb", "4a", 0, 0, 0], ["Ru", "4c", 0.25, 0.25, 0.25], ["Rh", "4d", 0.75, 0.75, 0.75], ["Ga", "4b", 0.5, 0.5, 0.5]], "relaxed_in": "r²SCAN", "before_relaxation": {"source": "a calculated one from the Alexandria database", "space_group": "F-43m", "cell": {"a": 6.235}, "sites": [["Nb", "4a", 0, 0, 0], ["Ru", "4c", 0.25, 0.25, 0.25], ["Rh", "4d", 0.75, 0.75, 0.75], ["Ga", "4b", 0.5, 0.5, 0.5]]}}, "notes_on_the_results": {"notes": ["The magnetic order is undecided, since the lowest states are too close to rank with confidence. DFT often gives a metal weak moments that the real one lacks, so this one's may not be real."]}, "run_times": {"relaxation_and_ground_state": ["The learned potential PET-MAD, first guess at the structure, which DFT may not use (4 atoms): 10 s on 4 vCPUs (AMD EPYC).", "r²SCAN single point, 10 runs: from 7 s (4 atoms, 6×6×6 k-mesh, spin-polarised) to 99 s (8 atoms, 720 k-points, spin-polarised) on 4 vCPUs (Intel Xeon), summing to 4.6 min.", "r²SCAN single point (8 atoms, 2,048 k-points, spin-polarised): 76 s on 16 vCPUs (Intel Xeon).", "r²SCAN relaxation (4 atoms, 9×9×9 k-mesh, spin-polarised, 5 steps): 16 s on 4 vCPUs (Intel Xeon).", "r²SCAN relaxation, 5 runs (spin-polarised): from 12 s (4 atoms, 16×16×16 k-mesh, 4 steps) to 2.1 min (8 atoms, 2,048 k-points, 8 steps) on 16 vCPUs (Intel Xeon), summing to 3.3 min.", "r²SCAN single point, 2 runs (8 atoms, 256 k-points, spin-polarised, light settings): 42 to 57 s each on 4 vCPUs (Intel Xeon).", "r²SCAN single point (16 atoms, 128 k-points, spin-polarised, light settings): 1.7 min on 16 vCPUs (Intel Xeon).", "r²SCAN single point with band energies (4 atoms, 16×16×16 k-mesh, bands at 132 k-points, spin-polarised): 52 s on 4 vCPUs (Intel Xeon).", "Together these used 2.2 vCPU-hours."]}}